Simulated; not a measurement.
{"formula": "Cu3Nb2O8", "space_group": "P-1", "property": "shifts of the vibrations at Γ with pressure", "method": {"name": "harmonic modes at Γ, from force constants by displacements in r²SCAN, in cells with 2% less and more volume, with the shape and atoms relaxed, in the same magnetic order", "program": "The DFT code, with our own scripts for the modes and their slopes", "known_error": "We haven't tested a magnet's slopes against measurement, but in 14 insulators without moments, half of 62 measured slopes, all under 10 cm⁻¹ per GPa, were met within 0.4."}, "notes": ["A Grüneisen parameter is −d ln ν/d ln V, and a slope is that times the frequency over the bulk modulus, both at zero pressure and 0 K.", "In our tests, two codes' Grüneisen parameters differed by up to 0.15 for lines above 170 cm⁻¹, and mostly by up to 0.4 for those from 90 to 150, and none under 90 was compared. For a line near 90 cm⁻¹ that pressure softens fast, they were −5.9 and −4.4.", "Polar modes are taken at their transverse frequencies.", "The cell's angles change too, so the axes' changes needn't add up to the volume's.", "The remaining notes are on the crystal's structure and ground state.", "r²SCAN can choose the wrong magnetic order, or give one to a crystal that really has none."], "caution": "The crystal's structure or ground state is in some doubt; see the notes after the results.", "values": {"highest_mode_slope_cm-1_per_GPa": 3.4, "highest_mode_gruneisen_parameter": 0.41, "least_gruneisen_parameter_of_modes_from_50_cm-1": -0.6, "modes": [{"frequency_cm-1": 108, "symmetry": "Ag", "allowed_in": "Raman", "gruneisen_parameter": 1.4, "slope_cm-1_per_GPa": 1.5, "kinetic_energy_and_motion": "Cu 47%, O 29%, Nb 23%"}, {"frequency_cm-1": 111, "symmetry": "Au", "allowed_in": "infrared", "gruneisen_parameter": -0.6, "slope_cm-1_per_GPa": -0.7, "kinetic_energy_and_motion": "Cu 94%"}, {"frequency_cm-1": 128, "symmetry": "Au", "allowed_in": "infrared", "gruneisen_parameter": 0.4, "slope_cm-1_per_GPa": 0.6, "kinetic_energy_and_motion": "Cu 60%, Nb 25%, O 16%"}, {"frequency_cm-1": 138, "symmetry": "Ag", "allowed_in": "Raman", "gruneisen_parameter": 3.7, "slope_cm-1_per_GPa": 5.2, "kinetic_energy_and_motion": "Cu 79%"}, {"frequency_cm-1": 146, "symmetry": "Ag", "allowed_in": "Raman", "gruneisen_parameter": 0.8, "slope_cm-1_per_GPa": 1.2, "kinetic_energy_and_motion": "Nb 54%, O 27%, Cu 20%"}, {"frequency_cm-1": 171, "symmetry": "Au", "allowed_in": "infrared", "gruneisen_parameter": 1.26, "slope_cm-1_per_GPa": 2.2, "kinetic_energy_and_motion": "O 51%, Cu 47%"}, {"frequency_cm-1": 184, "symmetry": "Ag", "allowed_in": "Raman", "gruneisen_parameter": 0.59, "slope_cm-1_per_GPa": 1.1, "kinetic_energy_and_motion": "Cu 36%, O 32%, Nb 32%"}, {"frequency_cm-1": 200, "symmetry": "Au", "allowed_in": "infrared", "gruneisen_parameter": 0.54, "slope_cm-1_per_GPa": 1.1, "kinetic_energy_and_motion": "O 38%, Cu 38%, Nb 24%"}, {"frequency_cm-1": 228, "symmetry": "Au", "allowed_in": "infrared", "gruneisen_parameter": 0.52, "slope_cm-1_per_GPa": 1.2, "kinetic_energy_and_motion": "Cu 42%, Nb 32%, O 26%"}, {"frequency_cm-1": 230, "symmetry": "Ag", "allowed_in": "Raman", "gruneisen_parameter": 1.44, "slope_cm-1_per_GPa": 3.4, "kinetic_energy_and_motion": "O 55%, Cu 26%, Nb 18%"}, {"frequency_cm-1": 239, "symmetry": "Au", "allowed_in": "infrared", "gruneisen_parameter": 0.22, "slope_cm-1_per_GPa": 0.5, "kinetic_energy_and_motion": "O 58%, Cu 29%"}, {"frequency_cm-1": 248, "symmetry": "Ag", "allowed_in": "Raman", "gruneisen_parameter": 0.26, "slope_cm-1_per_GPa": 0.7, "kinetic_energy_and_motion": "O 79%"}, {"frequency_cm-1": 261, "symmetry": "Ag", "allowed_in": "Raman", "gruneisen_parameter": 0.53, "slope_cm-1_per_GPa": 1.4, "kinetic_energy_and_motion": "O 50%, Nb 33%, Cu 17%"}, {"frequency_cm-1": 273, "symmetry": "Ag", "allowed_in": "Raman", "gruneisen_parameter": 0.7, "slope_cm-1_per_GPa": 2.0, "kinetic_energy_and_motion": "O 35%, Nb 35%, Cu 30%"}, {"frequency_cm-1": 274, "symmetry": "Au", "allowed_in": "infrared", "gruneisen_parameter": 0.53, "slope_cm-1_per_GPa": 1.5, "kinetic_energy_and_motion": "Cu 51%, O 43%"}, {"frequency_cm-1": 310, "symmetry": "Ag", "allowed_in": "Raman", "gruneisen_parameter": 0.56, "slope_cm-1_per_GPa": 1.8, "kinetic_energy_and_motion": "O 67%, Nb 24%"}, {"frequency_cm-1": 311, "symmetry": "Au", "allowed_in": "infrared", "gruneisen_parameter": 0.45, "slope_cm-1_per_GPa": 1.4, "kinetic_energy_and_motion": "O 62%, Cu 21%, Nb 16%"}, {"frequency_cm-1": 337, "symmetry": "Au", "allowed_in": "infrared", "gruneisen_parameter": 0.56, "slope_cm-1_per_GPa": 1.9, "kinetic_energy_and_motion": "O 68%, Cu 26%; stretches Cu–O"}, {"frequency_cm-1": 346, "symmetry": "Ag", "allowed_in": "Raman", "gruneisen_parameter": 0.8, "slope_cm-1_per_GPa": 2.8, "kinetic_energy_and_motion": "O 74%, Nb 17%; stretches Cu–O"}, {"frequency_cm-1": 375, "symmetry": "Ag", "allowed_in": "Raman", "gruneisen_parameter": 0.96, "slope_cm-1_per_GPa": 3.7, "kinetic_energy_and_motion": "O 94%"}, {"frequency_cm-1": 375, "symmetry": "Au", "allowed_in": "infrared", "gruneisen_parameter": 1.73, "slope_cm-1_per_GPa": 6.6, "kinetic_energy_and_motion": "O 86%; stretches Cu–O"}, {"frequency_cm-1": 383, "symmetry": "Au", "allowed_in": "infrared", "gruneisen_parameter": 1.49, "slope_cm-1_per_GPa": 5.9, "kinetic_energy_and_motion": "O 76%, Cu 21%; stretches Cu–O"}, {"frequency_cm-1": 405, "symmetry": "Au", "allowed_in": "infrared", "gruneisen_parameter": 0.4, "slope_cm-1_per_GPa": 1.7, "kinetic_energy_and_motion": "O 64%, Nb 22%"}, {"frequency_cm-1": 432, "symmetry": "Ag", "allowed_in": "Raman", "gruneisen_parameter": 0.69, "slope_cm-1_per_GPa": 3.0, "kinetic_energy_and_motion": "O 94%"}, {"frequency_cm-1": 434, "symmetry": "Au", "allowed_in": "infrared", "gruneisen_parameter": 0.24, "slope_cm-1_per_GPa": 1.1, "kinetic_energy_and_motion": "O 82%; stretches Cu–O and Nb–O"}, {"frequency_cm-1": 446, "symmetry": "Au", "allowed_in": "infrared", "gruneisen_parameter": 0.17, "slope_cm-1_per_GPa": 0.8, "kinetic_energy_and_motion": "O 81%, Cu 19%; stretches Cu–O"}, {"frequency_cm-1": 471, "symmetry": "Ag", "allowed_in": "Raman", "gruneisen_parameter": 0.33, "slope_cm-1_per_GPa": 1.6, "kinetic_energy_and_motion": "O 97%; stretches Nb–O"}, {"frequency_cm-1": 493, "symmetry": "Ag", "allowed_in": "Raman", "gruneisen_parameter": 0.52, "slope_cm-1_per_GPa": 2.6, "kinetic_energy_and_motion": "O 87%; stretches Cu–O"}, {"frequency_cm-1": 530, "symmetry": "Au", "allowed_in": "infrared", "gruneisen_parameter": 0.52, "slope_cm-1_per_GPa": 2.8, "kinetic_energy_and_motion": "O 87%; stretches Cu–O and Nb–O"}, {"frequency_cm-1": 575, "symmetry": "Ag", "allowed_in": "Raman", "gruneisen_parameter": 0.91, "slope_cm-1_per_GPa": 5.4, "kinetic_energy_and_motion": "O 92%; stretches Nb–O and Cu–O"}, {"frequency_cm-1": 616, "symmetry": "Ag", "allowed_in": "Raman", "gruneisen_parameter": 0.02, "slope_cm-1_per_GPa": 0.2, "kinetic_energy_and_motion": "O 95%; stretches Nb–O and Cu–O"}, {"frequency_cm-1": 633, "symmetry": "Au", "allowed_in": "infrared", "gruneisen_parameter": 0.3, "slope_cm-1_per_GPa": 1.9, "kinetic_energy_and_motion": "O 91%; stretches Nb–O and Cu–O"}, {"frequency_cm-1": 664, "symmetry": "Au", "allowed_in": "infrared", "gruneisen_parameter": 0.62, "slope_cm-1_per_GPa": 4.2, "kinetic_energy_and_motion": "O 91%; stretches Nb–O and Cu–O"}, {"frequency_cm-1": 688, "symmetry": "Ag", "allowed_in": "Raman", "gruneisen_parameter": 0.33, "slope_cm-1_per_GPa": 2.3, "kinetic_energy_and_motion": "O 91%; stretches Nb–O"}, {"frequency_cm-1": 793, "symmetry": "Au", "allowed_in": "infrared", "gruneisen_parameter": 0.37, "slope_cm-1_per_GPa": 3.0, "kinetic_energy_and_motion": "O 98%; stretches Nb–O and Cu–O"}, {"frequency_cm-1": 796, "symmetry": "Ag", "allowed_in": "Raman", "gruneisen_parameter": 0.41, "slope_cm-1_per_GPa": 3.4, "kinetic_energy_and_motion": "O 96%; stretches Nb–O and Cu–O"}], "bulk_modulus_GPa": 98, "percent_change_of_axes_for_1_percent_of_volume": {"a": 0.22, "b": 0.07, "c": 0.5}}, "structure": {"cell": {"a": 5.185, "b": 5.467, "c": 6.037, "alpha": 73.08, "beta": 82.57, "gamma": 66.14}, "sites": [["Cu", "1a", 0, 0, 0], ["Cu", "2i", 0.4613, 0.0685, 0.24], ["Nb", "2i", 0.2202, 0.542, 0.6538], ["O", "2i", 0.1711, 0.3112, 0.4008], ["O", "2i", 0.2384, 0.2021, 0.8987], ["O", "2i", 0.2655, 0.7448, 0.833], ["O", "2i", 0.3621, 0.7379, 0.3689]], "relaxed_in": "r²SCAN", "starting_structure": "a calculated one from the Materials Project"}, "ground_state": {"method": "r²SCAN", "program": "dft", "energy_above_hull_meV_per_atom": 28, "magnetic_order": "antiferromagnetic"}, "notes_on_the_results": {"notes": ["A separate calculation of its harmonic spectrum, by frozen waves, found no imaginary mode at its own wavevectors.", "The remaining notes are on the crystal's structure and ground state.", "Without a U, the gap in r²SCAN of a compound with moments on an open d shell can be several times too narrow."]}, "run_times": {"this_property": ["r²SCAN relaxation in a fixed cell, 9 runs (26 atoms, 144 k-points, spin-polarised): from 40 s (4 steps) to 74 s (5 steps) on 16 vCPUs (AMD EPYC), summing to 8.9 min.", "r²SCAN finite-difference Γ-point phonons with their ground state, 3 runs (26 atoms, 90 k-points, spin-polarised): 74 to 94 min each on 16 vCPUs (AMD EPYC), summing to 4.3 h.", "Together these used 71 vCPU-hours."]}}